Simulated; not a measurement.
{"formula": "Ti2VZn", "space_group": "P4/mmm", "property": "magnetic moments under pressure", "method": {"name": "r²SCAN, from cells of slightly less and more volume with the shape and atoms relaxed, at 0 K", "program": "dft", "known_error": "In our tests of r²SCAN on three strongly magnetic metals, the net moment's fall with pressure was within 12% of the measured one in two of them, but three times too small in YFe₂, and in 29 crystals whose d ln m/d ln V was 1 or more, another meta-GGA found no magnetic order in half, and typically differed by a factor of two in the rest."}, "notes": ["The remaining notes are on the crystal's structure and ground state.", "r²SCAN can give a metal moments that are too large, or that the real one lacks, and can choose the wrong order."], "caution": "The crystal's structure or ground state is in some doubt; see the notes after the results.", "structure": {"cell": {"a": 3.159, "c": 6.291}, "sites": [["Ti", "2g", 0, 0, 0.2505], ["V", "1c", 0.5, 0.5, 0], ["Zn", "1d", 0.5, 0.5, 0.5]], "relaxed_in": "r²SCAN", "starting_structure": "a calculated one from the Alexandria database"}, "values": {"log_moment_slope_with_log_volume": 1.39, "hydrostatic_bulk_modulus_GPa": 121}, "ground_state": {"method": "r²SCAN", "program": "dft", "energy_above_hull_meV_per_atom": 0, "magnetic_order": "antiferromagnetic"}, "notes_on_the_results": {"notes": ["With 2% less and more volume (steps of 0.02 in ln V), and the shape and atoms relaxed, in the same magnetic order, the pressure changes by +2.50 and −2.33 GPa, which is a bulk modulus of 121 GPa. Each 1% of volume changes a by 0.30% and c by 0.40%.", "The integral of the spin density's size, which is 0.74 μB per atom, changes by −2.87% when squeezed and by +2.71% when stretched, so d ln m/d ln V is 1.39.", "The remaining notes are on the crystal's structure and ground state.", "Against the structure on which the magnetic orders were first compared, the lowest one's relaxation strains the crystal by up to 1.7% and shifts atoms by up to 0.05 Å."]}, "run_times": {"this_property": ["r²SCAN relaxation in a fixed cell, 5 runs (8 atoms, 720 k-points, spin-polarised): from 7 s (1 step) to 27 s (3 steps) on 16 vCPUs, summing to 86 s."]}}